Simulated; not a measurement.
{"formula": "BaLaCuTe3", "space_group": "Pnma", "property": "band gap", "method": {"name": "HSE06, without phonons or spin–orbit coupling, but for the values that name the coupling", "program": "dft", "known_error": "In our tests on 80 compounds of Cu or Ag, HSE06 missed the measured gap by 0.35 eV on average, and was usually too narrow."}, "notes": ["The change that spin–orbit coupling makes to the gap is from HSE06 made self-consistent with it.", "HSE06's band edges weren't searched for again with the coupling, so its gap with that may really be narrower."], "caution": "The crystal's structure or ground state is in some doubt; see the notes after the results.", "values": {"band_gap_eV": 1.37, "gap_type": "direct", "valence_top_at": "Γ", "conduction_bottom_at": "Γ", "least_direct_gap_eV": 1.37, "band_gap_with_spin_orbit_eV": 1.12, "least_direct_gap_with_spin_orbit_eV": 1.12}, "structure": {"cell": {"a": 11.927, "b": 4.52, "c": 14.762}, "sites": [["Ba", "4c", 0.2247, 0.25, 0.0031], ["La", "4c", 0.4854, 0.25, 0.7601], ["Cu", "4c", 0.2602, 0.25, 0.2835], ["Te", "4c", 0.0912, 0.25, 0.3987], ["Te", "4c", 0.2402, 0.25, 0.6806], ["Te", "4c", 0.4447, 0.25, 0.3844]], "relaxed_in": "r²SCAN+rVV10", "starting_structure": "a measured one from the Crystallography Open Database"}, "ground_state": {"method": "r²SCAN+rVV10", "program": "dft", "energy_above_hull_meV_per_atom": 0, "band_gap_eV": 1.0, "band_gap_with_spin_orbit_eV": 0.82, "magnetic_order": "none"}, "notes_on_the_results": {"notes": ["The remaining notes are on the crystal's structure and ground state.", "The ground state's band edges weren't searched for again with spin–orbit coupling, so its gap with that may be too wide."]}, "run_times": {"this_property": ["HSE06 single point with band energies (24 atoms, 6 k-points, bands at 3 k-points): 38 s on 32 vCPUs (AMD EPYC).", "HSE06 single point (24 atoms, 6 k-points): 2.9 min on 32 vCPUs (AMD EPYC).", "HSE06 single point (24 atoms, 6 k-points): 18 s on 32 vCPUs (AMD EPYC).", "HSE06+SOC single point (24 atoms, 6 k-points): 2.2 min on 32 vCPUs (AMD EPYC).", "Together these used 3.2 vCPU-hours."]}}